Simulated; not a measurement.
{"formula": "Sn2Ta2O7", "space_group": "Fd-3m", "property": "an insulator's quasiparticle gap, as photoemission measures it", "method": {"name": "G₀W₀, starting from the crystal as relaxed in r²SCAN", "program": "dft", "settings": {"start": "PBE"}, "as_run": ["G₀W₀ from PBE, by the DFT code, on the structure that r²SCAN relaxed in the DFT code, with the screening's full dependence on frequency and without spin–orbit coupling or phonons."], "by_quantity": ["band gap, least direct gap: G₀W₀ from PBE"], "in_general": "One step of many-body perturbation theory corrects a starting functional's band edges for screened exchange and correlation. Excitons, phonons and spin–orbit coupling, which usually lower absorption edges, are left out. Started from r²SCAN it averaged 0.1 eV above 24 simple solids' measured gaps, and started from HSE06 0.3, scattering by 0.2. From r²SCAN, shallow filled d levels left gaps too narrow, by 1.4 eV in CuCl and 0.5 in ZnO, probably partly because our basis is incomplete. The DFT code calculates the quasiparticle levels. Our own scripts extrapolate them in plane waves and k-points, interpolate the corrections onto the crystal's denser bands, and for heavy atoms may estimate spin–orbit coupling from its effect in r²SCAN.", "caveats": ["One step of GW depends on its start. From PBE it usually leaves gaps too narrow, most with shallow filled d levels, or where it more than doubles PBE's gap."]}, "notes": ["G₀W₀ from PBE, by the DFT code, on the structure that r²SCAN relaxed in the DFT code, with the screening's full dependence on frequency and without spin–orbit coupling or phonons."], "values": {"band_gap_by_G₀W₀_from_PBE_in_eV": 2.56, "least_direct_gap_by_G₀W₀_from_PBE_in_eV": 2.65, "excess_of_the_least_direct_gap_over_the_band_gap_by_G₀W₀_from_PBE_in_eV": 0.09}, "structure": {"origin_choice": 2, "cell": {"a": 10.629}, "sites": [["Sn", "16c", 0, 0, 0], ["Ta", "16d", 0.5, 0.5, 0.5], ["O", "8a", 0.125, 0.125, 0.125], ["O", "48f", 0.4377, 0.125, 0.125]], "relaxed_in": "r²SCAN", "starting_structure": "a calculated one from the Materials Project"}, "notes_on_the_results": {"notes": ["Band gap by G₀W₀: 2.56 eV, indirect, from L to Γ. The least direct gap is 2.65 eV, at L.", "In PBE, G₀W₀'s two edge states lie 1.53 eV apart. With bare exact exchange in place of PBE's exchange and correlation they would lie 9.4 eV apart, so screening takes back 6.8 eV. The quasiparticles' weights Z are 0.74 at the top and 0.76 at the bottom.", "Convergence: 32 k-points, with the screening and the empty bands cut off at 100 eV, give an unconverged 2.44 eV. Extrapolating the mesh, from 16 and 32 points, changes that by 0.00 eV. Extrapolating the basis, by runs with harder PAW files and cutoffs of up to 260 eV on a coarser mesh, and by a remainder that is fitted to higher cutoffs in small cells, changes it by +0.12 eV. The numerical error is about ±0.06 eV, mostly from the basis.", "Spin–orbit coupling narrows r²SCAN's gap by 0.05 eV."], "on_the_method": {"caveats": ["The numerical error is about ±0.06 eV, mostly from the basis."], "uncertainty_of_the_calculation": {"band gap": "0.06 eV"}}}, "run_times": {"this_calculation": ["G₀W₀@PBE quasiparticle energies with their ground state, 5 runs (22 atoms): from 47 s (1 k-point, 778 bands, 100 eV screening cutoff) to 9.8 min (1 k-point, 1,585 bands, 165 eV screening cutoff) on 4 vCPUs (Intel Xeon), summing to 20 min.", "G₀W₀@PBE quasiparticle energies with their ground state, 2 runs (22 atoms): 2.4 min (32 k-points, 778 bands, 100 eV screening cutoff) and 2.5 min (1 k-point, 2,998 bands, 260 eV screening cutoff) on 16 vCPUs (AMD EPYC).", "r²SCAN single point with band energies, 2 runs (22 atoms, 3×3×3 k-mesh, bands at 1 k-point): 5 to 10 s each on 4 vCPUs.", "r²SCAN+SOC single point with band energies (22 atoms, 3×3×3 k-mesh, with a search for the band edges over many further k-points): 9 s on 16 vCPUs (AMD EPYC).", "Together these used 2.7 vCPU-hours."]}}